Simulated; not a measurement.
{"formula": "NaPuF4", "space_group": "P4/mmm", "property": "magnetic ordering temperature, exchange couplings and magnons", "method": {"name": "r²SCAN+U (U = 1 eV on Pu) fit to collinear orders' energies, with a classical Monte Carlo", "program": "The DFT code and UppASD 6.0.2", "known_error": "Our tests had too few crystals with such spins to give its error."}, "notes": ["The couplings are from the energies of collinear orders, with the relaxed crystal held. 18 runs were made, in cells of up to 24 atoms. The k-meshes have 24 to 75 points. The order's distortion, which is averaged out of the structure, is left out of these runs too. It lowers the calculated order, so the model can understate that order's stability and its ordering temperature.", "The Curie–Weiss temperature is much rougher than an ordering temperature, and can have the wrong sign where couplings compete.", "With the same couplings, quantum spins S would have mean-field and Curie–Weiss temperatures (S + 1)/S times as large as these classical ones.", "With a U the couplings and magnons may still be too strong. Classical spins order too low, which can hide that in the temperature.", "The remaining notes are on the crystal's structure and ground state.", "With spin–orbit coupling a gap in r²SCAN+U is usually too narrow, so it needn't be nearer the real one than the gap without.", "r²SCAN+U can choose the wrong magnetic order, or give one to a crystal that really has none."], "caution": "Some of these results are doubtful; see the notes after them.", "values": {"neel_temperature_K": null}, "structure": {"cell": {"a": 3.952, "c": 5.541}, "sites": [["Na", "1a", 0, 0, 0], ["Pu", "1d", 0.5, 0.5, 0.5], ["F", "4i", 0, 0.5, 0.259]], "relaxed_in": "r²SCAN+U (U = 1 eV on Pu)", "starting_structure": "a calculated one from the Alexandria database"}, "ground_state": {"method": "r²SCAN+U", "program": "dft", "energy_above_hull_meV_per_atom": 7, "magnetic_order": "antiferromagnetic"}, "notes_on_the_results": {"notes": ["Because of the f moments of Pu, none of the figures below is given as a value.", "They are fitted to E = −Σ J e·e over pairs of unit vectors, so a positive J favours parallel spins. There are 6 couplings, out to 7.9 Å, which take in those of longer bonds. The fit misses the energies by 0.00 meV per spin, where those energies span 3.3 meV per spin. The spins are Pu 5.0 μB, by the orders' net moments. Spin–orbit coupling is left out, and the functional describes the f moments of Pu badly, so what follows may be far from the truth.", "The chief couplings in meV, each with the first atom's number of such neighbours and how their spins lie: Pu–Pu −0.82 (4 at 3.95 Å, opposed), +0.01 (2 at 5.54 Å, parallel), +0.11 (4 at 5.59 Å, parallel), 0.00 (8 at 6.81 Å, opposed), 0.00 (8 at 7.87 Å, parallel), −0.06 (4 at 7.90 Å, parallel).", "All of one atom's couplings add up to: Pu +3.48 meV. In such a sum each counts as positive where it favours this order. In the model, parallel spins lie 3.3 meV per spin above this order, with the structure held.", "In the model this order is stable against every small turn, so no spiral, canting or other order lies lower.", "In a classical Monte Carlo (UppASD) it orders at 6.2 K, against 13 K in mean field. In one direction its order has next to no stiffness, since its layers or chains are hardly coupled or since couplings cancel, and a lone layer or chain of such spins never quite orders. So the Monte Carlo's figure is only an estimate: the temperature at which the order spreads across the finite sample that was simulated, or across one of its layers. Whether and where the real crystal orders would depend on its anisotropy and on quantum fluctuations, which are left out. The Curie–Weiss temperature is −12 K for these classical spins.", "Magnons, by UppASD's linear spin-wave theory without anisotropy: their band is 1.7 meV wide, and long waves travel at 0.55 km/s in the fastest direction and 0.06 in the slowest.", "The remaining notes are on the crystal's structure and ground state.", "The ground state's moments on plutonium are the spins alone, without the orbital moments that spin–orbit coupling brings. The real moments on plutonium, and their order, may be quite different, or they may vanish.", "An order of the f orbitals strains the crystal by up to 1.0% and shifts atoms by up to 0.05 Å, which is averaged out in the structure that is given."]}, "run_times": {"this_property": ["r²SCAN+U single point, 18 runs (spin-polarised): from 39 s (12 atoms, 54 k-points) to 4.0 min (24 atoms, 24 k-points) on 4 vCPUs (Intel Xeon), summing to 31 min.", "UppASD, classical Heisenberg Monte Carlo temperature scan with the model's ground state and spin waves (2 spins and 30 couplings per cell, supercells of some thousands of spins): 22 s on 16 vCPUs (Intel Xeon).", "Together these used 2.1 vCPU-hours."]}}